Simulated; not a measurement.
{"formula": "Ba2AuZn5", "space_group": "Cmcm", "property": "Bader charges", "method": {"name": "r²SCAN, with Bader's analysis of the density", "program": "our DFT code", "known_error": "In our tests on over 100 crystals, our DFT code's and VASP's mean charges of an element differed by 0.01 e in the median, and by about 0.3 e at most, in perchlorates, where our DFT code's match a calculation with all the electrons."}, "notes": ["Sites are numbered by element in the order of the structure's list, and are given only where an element's atoms differ by 0.05 e or more.", "A Bader charge is not an oxidation state: in a salt it's usually smaller, and in an alloy it also counts how the atoms share the space.", "Our own script averages the atoms' charges, and gives any maximum of the density on a bond between two like atoms of a non-metal or metalloid to those atoms.", "Electrons between the atoms, as in an electride, count as an atom's unless the density has a maximum there.", "The values leave out spin–orbit coupling."], "structure": {"cell": {"a": 4.573, "b": 17.2, "c": 9.598}, "sites": [["Ba", "4a", 0, 0, 0], ["Ba", "4c", 0, 0.1903, 0.25], ["Au", "4c", 0, 0.5499, 0.25], ["Zn", "4c", 0, 0.3936, 0.25], ["Zn", "8f", 0, 0.1849, 0.6182], ["Zn", "8f", 0, 0.3387, 0.5024]], "relaxed_in": "r²SCAN", "starting_structure": "a calculated one from the Alexandria database"}, "values": {"mean_charges_e": {"Ba": 1.22, "Au": -1.12, "Zn": -0.26}, "charges_of_unlike_sites_e": {"Ba1": 1.27, "Ba2": 1.16, "Zn1": -0.07, "Zn2": -0.34, "Zn3": -0.29}, "mean_basin_volumes_Å3": {"Ba": 26.5, "Au": 33.4, "Zn": 20.5}}, "ground_state": {"method": "r²SCAN", "program": "our DFT code", "energy_above_hull_meV_per_atom": 78, "magnetic_order": "none"}, "run_times": {"this_property": ["Our DFT code, r²SCAN single point with Bader charges (16 atoms, 270 k-points): 23 s on 16 vCPUs (AMD EPYC)."]}}